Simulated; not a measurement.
{"formula": "Cs2ZnI2Br2", "space_group": "Ama2", "property": "Bader charges", "method": {"name": "r²SCAN+rVV10, with Bader's analysis of the density", "program": "our DFT code", "known_error": "In our tests on over 100 crystals, our DFT code's and VASP's mean charges of an element differed by 0.01 e in the median, and by about 0.3 e at most, in perchlorates, where our DFT code's match a calculation with all the electrons."}, "notes": ["A Bader charge is not an oxidation state: in a salt it's usually smaller, and in an alloy it also counts how the atoms share the space.", "Our own script averages the atoms' charges, and gives any maximum of the density on a bond between two like atoms of a non-metal or metalloid to those atoms.", "The values leave out spin–orbit coupling.", "The remaining notes are on the crystal's structure and ground state.", "The gap of a halide in r²SCAN+rVV10 is typically 25 to 35% too narrow, by our tests.", "With spin–orbit coupling a gap in r²SCAN+rVV10 is usually too narrow, so it needn't be nearer the real one than the gap without."], "structure": {"cell": {"a": 11.855, "b": 11.818, "c": 8.466}, "sites": [["Cs", "4a", 0, 0, 0], ["Cs", "4b", 0.25, 0.1683, 0.4337], ["Zn", "4b", 0.25, 0.285, 0.9389], ["I", "8c", 0.0676, 0.3174, 0.1063], ["Br", "4b", 0.25, 0.096, 0.8311], ["Br", "4b", 0.25, 0.4103, 0.7112]], "relaxed_in": "r²SCAN+rVV10", "starting_structure": "a calculated one, made by putting other elements into a structure from the Materials Project or the Crystallography Open Database and relaxing it with the learned potential PET-OMat"}, "values": {"mean_charges_e": {"Cs": 0.84, "Zn": 0.91, "I": -0.61, "Br": -0.68}, "mean_basin_volumes_Å3": {"Cs": 40.2, "Zn": 14.6, "I": 56.4, "Br": 40.9}}, "ground_state": {"method": "r²SCAN+rVV10", "program": "our DFT code", "energy_above_hull_meV_per_atom": 17, "magnetic_order": "none"}, "notes_on_the_results": {"notes": ["The basins leave out 2% of the cell, where the density is under 0.001 electrons per bohr³."]}, "run_times": {"this_property": ["Our DFT code, r²SCAN+rVV10 single point with Bader charges (14 atoms, 96 k-points): 37 s on 16 vCPUs (Intel Xeon)."]}}